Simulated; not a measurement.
{"formula": "Ba2MnV2O8(OH)", "space_group": "P2_1/m", "property": "surface energy and band edges", "of": {"face": "(1 0 -1)", "termination": "BaO2, with 2 V at 1.64 Å beneath it as cut"}, "method": {"name": "r²SCAN+U (U = 1.7 eV on Mn and 1 eV on V) on a slab", "program": "dft", "known_error": "Magnets with a gap are untested, and on ten faces of other crystals ionisation energies were on average 0.8 eV too low in r²SCAN and 0.4 eV off in HSE06, and up to 1.7 and 1.1 too low. No slab in those tests had a U."}, "notes": ["The slab was started in the crystal's magnetic order, and no other was tried at the face.", "The band edges are the crystal's own, and leave out the face's states in the gap.", "The moments are sizes, for each element's outermost atoms, however deep those lie. Each is within a sphere whose radius is about 0.4 of its atom's shortest bond, so a change in that bond at the face changes the value by that alone.", "The cut isn't flat, but goes round some atoms.", "In the slab's middle, the orbitals that have a U started from the crystal's own filling. Near its faces they went on from a thinner slab's, which had started from that too. The free atoms were slightly shaken. The outer ions' other fillings weren't searched, and one may lie lower.", "The slab is bare and stoichiometric. A learned potential (PET-OMat) chose its cut and starting positions, from which r²SCAN+U relaxed it, with its middle held. A reconstruction may have been missed.", "The remaining notes are on the crystal's structure and ground state.", "In our tests on oxides, the gap in r²SCAN with a U missed measured ones by 0.5 eV on average, and was about as often too wide as too narrow.", "r²SCAN+U can choose the wrong magnetic order, or give one to a crystal that really has none."], "caution": "Some of these results are doubtful; see the notes after them.", "structure": {"cell": {"a": 7.884, "b": 6.213, "c": 9.057, "beta": 112.2}, "sites": [["Ba", "2e", 0.2661, 0.25, 0.7584], ["Ba", "2e", 0.6764, 0.25, 0.5895], ["Mn", "2a", 0, 0, 0], ["V", "2e", 0.0489, 0.25, 0.3311], ["V", "2e", 0.4487, 0.25, 0.1736], ["O", "2e", 0.2142, 0.25, 0.0504], ["O", "2e", 0.2686, 0.25, 0.4528], ["O", "2e", 0.5699, 0.25, 0.054], ["O", "2e", 0.8368, 0.25, 0.9389], ["O", "2e", 0.9273, 0.25, 0.4469], ["O", "4f", 0.0059, 0.0132, 0.2145], ["O", "4f", 0.4947, 0.5307, 0.7048], ["H", "2e", 0.7422, 0.25, 0.9877]], "relaxed_in": "r²SCAN+U (U = 1.7 eV on Mn and 1 eV on V)", "starting_structure": "a measured one from the Crystallography Open Database", "slab": {"atoms": 90, "thickness_A": 20.9, "surface_cell": {"a": 6.21, "b": 9.5, "gamma": 90.0}}}, "values": {"surface_energy_J_per_m2": 0.83, "ionisation_energy_eV": 5.6, "electron_affinity_eV": 4.6, "gap_at_face_eV": 0.88, "filled_surface_states_above_valence_top_eV": 0.12, "tensile_surface_stress_averaged_over_directions_N_per_m": 0.1, "outer_atoms_move_out_from_slab_middle_A": {"Ba": -0.14, "O": -0.15}, "moment_within_spheres_of_topmost_atoms_μB": {"Mn": 3.33}, "their_moment_within_spheres_in_the_crystal_μB": {"Mn": 3.35}}, "ground_state": {"method": "r²SCAN+U", "program": "dft", "energy_above_hull_meV_per_atom": 0, "magnetic_order": "ferromagnetic", "kind_of_order_is_decided_in_this_method": false}, "notes_on_the_results": {"notes": ["Relaxing moves O atoms by up to 2.0 Å, so the values are of a face that has rearranged, and may no longer end as it was cut.", "A calculation of the band edges in HSE06 failed.", "The cut breaks 16.9 Ba–O (2.68 to 3.07 Å) bonds per nm², besides 3.4 O–H (1.68 Å) contacts, for the two new faces together.", "Another cut of this face gives 0.71 J/m².", "The remaining notes are on the crystal's structure and ground state.", "The magnetic order is undecided, since the lowest states are too close to rank with confidence."]}, "run_times": {"this_property": ["The learned potential PET-OMat, first guess at the structure, which DFT may not use (30 atoms): 11 s on 4 vCPUs (AMD EPYC).", "The learned potential PET-OMat, screening and relaxations of candidate slabs, 4 runs: from 4.6 min (at most 96 atoms, 1 face) to 13 min (at most 96 atoms, 12 faces) on 16 vCPUs (AMD EPYC), summing to 29 min.", "r²SCAN+U relaxation in a fixed cell, 11 runs (spin-polarised): from 94 s (30 atoms, 100 k-points, 6 steps) to 5.5 min (90 atoms, 12 k-points, cell with vacuum, 14 steps) on 16 vCPUs, summing to 38 min.", "r²SCAN+U single point, 14 runs (spin-polarised): from 18 s (30 atoms, 100 k-points) to 3.8 min (90 atoms, 20 k-points, cell with vacuum) on 16 vCPUs, summing to 24 min.", "r²SCAN+U single point with band energies, 6 runs (spin-polarised): from 10 s (30 atoms, 24 k-points, bands at 1 k-point) to 13 min (90 atoms, 15 k-points, bands at 17 k-points, cell with vacuum) on 16 vCPUs, summing to 33 min.", "HSE06 single point with band energies (30 atoms, 24 k-points, bands at 1 k-point, spin-polarised): 42 s on 16 vCPUs (AMD EPYC).", "HSE06 single point, unfinished, 3 runs (60 atoms, spin-polarised, cell with vacuum): from 6.7 h to 10 h (both of those: 6 k-points) on 16 vCPUs, summing to 27 h.", "Together these used 460 vCPU-hours.", "These runs were for 4 cuts of its faces together."]}}